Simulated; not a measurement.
{"formula": "Ca3CuAg", "space_group": "P2_1/m", "property": "electron–phonon coupling and superconductivity", "method": {"name": "Harmonic phonons and their coupling to the electrons by linear response in r²SCAN, without spin–orbit coupling, and then the isotropic Eliashberg equations, with an assumed μ* of 0.13, the conventional value (arXiv:cond-mat/9604124), which we take at the phonons' root mean square energy", "program": "dft", "known_error": "In our tests on 39 superconductors it gave 0.3 to 5.5 times the measured transition temperature, and typically 1.3 times, on 20 its λ was typically 1.5 times the value inferred from experiment, and a few metals that hardly superconduct, or don't, got transitions of up to 12 K."}, "notes": ["The mesh of phonons stands for a supercell 13 Å wide. The electrons' smearing of 0.4 eV, with which the phonons were calculated, can hide a weak charge-density wave. For the sums over the Fermi surface, the phonons and their coupling were interpolated onto a much denser mesh.", "A transition temperature of zero means that none was found down to 0.1 K."], "caution": "Some of these results are doubtful; see the notes after them.", "structure": {"cell": {"a": 8.096, "b": 4.24, "c": 8.604, "beta": 109.14}, "sites": [["Ca", "2e", 0.0808, 0.25, 0.2332], ["Ca", "2e", 0.3092, 0.25, 0.9256], ["Ca", "2e", 0.6503, 0.25, 0.412], ["Cu", "2e", 0.0494, 0.25, 0.5693], ["Ag", "2e", 0.6415, 0.25, 0.7989]], "relaxed_in": "r²SCAN", "starting_structure": "a calculated one from the Alexandria database"}, "values": {"electron_phonon_coupling_lambda": 0.23, "lambda_by_the_element_that_moves": {"Ca": 0.11, "Cu": 0.04, "Ag": 0.08}, "three_lowest_branches_share_of_lambda_percent": 32, "most_strongly_coupled_share_of_the_zone_that_gives_half_of_lambda_percent": 45, "superconducting_temperature_K": 0.0, "superconducting_temperature_at_other_mu_star_K": {"0.10": 0, "0.16": 0}, "superconducting_temperature_anisotropic_K": 0.0, "sommerfeld_coefficient_with_phonon_enhancement_mJ_per_K2_per_mol_of_formula_units": 8.9, "states_of_both_spins_at_fermi_level_per_eV_per_atom": 0.61, "plasma_energy_eV": 3.5, "root_mean_square_fermi_speed_1e6_m_per_s": 0.47, "coupling_weighted_logarithmic_mean_phonon_energy_meV": 9.5, "coupling_weighted_root_mean_square_phonon_energy_meV": 13, "lambda_times_mean_square_phonon_energy_meV2": 38, "phonon_energy_below_which_half_of_lambda_lies_meV": 9.6, "highest_phonon_energy_meV": 24}, "ground_state": {"method": "r²SCAN", "program": "dft", "energy_above_hull_meV_per_atom": 13, "magnetic_order": "none"}, "notes_on_the_results": {"notes": ["With an eighth of the points on the mesh for the Fermi surface, λ comes out within 1%. The full mesh's density of states is within 3% of the converged one. The phonons' own mesh wasn't refined. The phonons were calculated directly at none of the wavevectors that would double the primitive cell, so an instability there could be missed."]}, "run_times": {"this_property": ["r²SCAN single point (10 atoms, 36 k-points): 23 s on 4 vCPUs (Intel Xeon).", "r²SCAN single point (10 atoms, 320 k-points): 22 s on 16 vCPUs (Intel Xeon).", "r²SCAN relaxation (10 atoms, 144 k-points, 2 steps): 5 s on 16 vCPUs (AMD EPYC).", "r²SCAN DFPT electron–phonon coupling with its ground state, Boltzmann resistivity and Eliashberg equations (10 atoms, 243 k-points, 9-point q-mesh, 4,608-point fine k- and q-mesh): 42 min on 60 vCPUs (Intel Xeon).", "Together these used 42 vCPU-hours."]}}